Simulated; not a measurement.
{"series": "Ions by the loss of CO from Rh(CO)ₙ, in the gas", "what_changes": "the number of CO ligands, n", "about": "These values are gathered from the members' own records, and the series may have further members that aren't given here. A pair of members is compared in the methods that have both. The methods disagree on it if two put it in opposite orders, each by more than any stated margin, and it's otherwise too close to tell if one is within that margin. Signs are counted likewise. A percentage is null where the mean size is within the margin. Agreement between methods doesn't show that they're right.", "quantities": [{"quantity": "the threshold at 0 K of dissociative ionisation, in eV", "methods_and_checks": ["A threshold is the least energy that an electron has to bring for the parts at rest, with no barrier or resonance calculated, and a negative one means that the step gives out energy. Single points in PySCF, in a triple-zeta basis with diffuse functions (quadruple zeta for CCSD(T)), on ωB97X-D3(BJ) structures, with a shared spin–orbit shift and, unless the value is vertical, zero-point energy. A member may never have been made. Each ion has the lowest form that any start reached. Other isomers weren't searched for, and may lie lower. The check that follows covers only the members that are marked as within it. On 16 measured thresholds of dissociative ionisation (of halomethanes, three hydrides and three carbonyls), ωB97M-V is off by a mean of 0.25 eV (2.1%), which passes the limit of 3% that was set beforehand, as do its trends."], "members": [{"member": "e⁻ + Rh(CO) → Rh⁺ + CO + 2 e⁻", "note": "CCSD(T) is unsure, since its triples move it by 0.65 eV for this value. One determinant may give only part of the spin–orbit lowering of the free Rh⁺, so thresholds that produce it may be too high.", "ωB97M-V": 9.26, "PBE0-D3(BJ)": 9.72, "r²SCAN-D4": 10.12, "B2GP-PLYP-D3(BJ)": 9.74, "CCSD(T)": 9.57}, {"member": "e⁻ + Rh(CO)2 → Rh(CO)⁺ + CO + 2 e⁻", "note": "ωB97M-V is 0.42 eV from CCSD(T) for this value, so the main value is unsure. CCSD(T) is unsure, since its triples move it by 0.74 eV for this value.", "ωB97M-V": 8.92, "PBE0-D3(BJ)": 9.45, "r²SCAN-D4": 9.87, "B2GP-PLYP-D3(BJ)": 9.58, "CCSD(T)": 9.34}, {"member": "e⁻ + Rh(CO)3 → Rh(CO)2⁺ + CO + 2 e⁻", "note": "The methods disagree on the spin of Rh(CO)2⁺: the triplet is lower in ωB97M-V, by up to 0.08 eV. The relaxed Rh(CO)2⁺ is taken as the singlet in every method.", "ωB97M-V": 8.91, "PBE0-D3(BJ)": 9.31, "r²SCAN-D4": 9.6, "B2GP-PLYP-D3(BJ)": 9.43, "CCSD(T)": 9.14}, {"member": "e⁻ + Rh(CO)4 → Rh(CO)3⁺ + CO + 2 e⁻", "note": "ωB97M-V lies 0.47 eV outside the other functionals' range for this value, so the main value is unsure. In smaller compounds of transition metals where it did so, CCSD(T) usually lay towards the others.", "ωB97M-V": 8.1, "PBE0-D3(BJ)": 8.56, "r²SCAN-D4": 8.91, "B2GP-PLYP-D3(BJ)": 8.67}], "agreement": {"margin": 0.05, "all methods": {"on_each_member's_sign": {"agree": 4, "disagree": 0}, "on_each_pair's_order": {"agree": 5, "disagree": 0, "too_close_to_tell": 1}}, "PBE0-D3(BJ) against ωB97M-V": {"on_each_member's_sign": {"agree": 4, "disagree": 0}, "on_each_pair's_order": {"agree": 5, "disagree": 0, "too_close_to_tell": 1}, "mean_difference": 0.463, "mean_absolute_difference_as_percent_of_the_mean_size": 5.3, "mean_absolute_difference_in_changes_between_members_as_percent_of_their_mean_size": 11.2}, "r²SCAN-D4 against ωB97M-V": {"on_each_member's_sign": {"agree": 4, "disagree": 0}, "on_each_pair's_order": {"agree": 5, "disagree": 0, "too_close_to_tell": 1}, "mean_difference": 0.827, "mean_absolute_difference_as_percent_of_the_mean_size": 9.4, "mean_absolute_difference_in_changes_between_members_as_percent_of_their_mean_size": 23.8}, "B2GP-PLYP-D3(BJ) against ωB97M-V": {"on_each_member's_sign": {"agree": 4, "disagree": 0}, "on_each_pair's_order": {"agree": 5, "disagree": 0, "too_close_to_tell": 1}, "mean_difference": 0.558, "mean_absolute_difference_as_percent_of_the_mean_size": 6.3, "mean_absolute_difference_in_changes_between_members_as_percent_of_their_mean_size": 16.9}, "CCSD(T) against ωB97M-V": {"on_each_member's_sign": {"agree": 3, "disagree": 0}, "on_each_pair's_order": {"agree": 2, "disagree": 0, "too_close_to_tell": 1}, "mean_difference": 0.32, "mean_absolute_difference_as_percent_of_the_mean_size": 3.5, "mean_absolute_difference_in_changes_between_members_as_percent_of_their_mean_size": 54.3}}}, {"quantity": "the threshold at 0 K of dissociative attachment, with the electron on what remains, in eV", "methods_and_checks": ["A threshold is the least energy that an electron has to bring for the parts at rest, with no barrier or resonance calculated, and a negative one means that the step gives out energy. Single points in PySCF, in a triple-zeta basis with diffuse functions (quadruple zeta for CCSD(T)), on ωB97X-D3(BJ) structures, with a shared spin–orbit shift and, unless the value is vertical, zero-point energy. A member may never have been made. Each ion has the lowest form that any start reached. Other isomers weren't searched for, and may lie lower. Thresholds of attachment aren't checked against measurements."], "members": [{"member": "e⁻ + Rh(CO) → Rh⁻ + CO", "note": "One determinant may give only part of the spin–orbit lowering of the free Rh⁻, so thresholds that produce it may be too high.", "ωB97M-V": 1.15, "PBE0-D3(BJ)": 1.28, "r²SCAN-D4": 1.41, "B2GP-PLYP-D3(BJ)": 1.37, "CCSD(T)": 1.0}, {"member": "e⁻ + Rh(CO)2 → Rh(CO)⁻ + CO", "note": "ωB97M-V is 0.37 eV from CCSD(T) for this value, so the main value is unsure.", "ωB97M-V": 0.38, "PBE0-D3(BJ)": 0.49, "r²SCAN-D4": 0.51, "B2GP-PLYP-D3(BJ)": 0.02, "CCSD(T)": 0.02}, {"member": "e⁻ + Rh(CO)3 → Rh(CO)2⁻ + CO", "ωB97M-V": -0.56, "PBE0-D3(BJ)": -0.56, "r²SCAN-D4": -0.63, "B2GP-PLYP-D3(BJ)": -1.07, "CCSD(T)": -0.87}, {"member": "e⁻ + Rh(CO)4 → Rh(CO)3⁻ + CO", "ωB97M-V": -1.33, "PBE0-D3(BJ)": -1.27, "r²SCAN-D4": -1.33, "B2GP-PLYP-D3(BJ)": -1.65}], "agreement": {"margin": 0.05, "all methods": {"on_each_member's_sign": {"agree": 3, "disagree": 0, "too_close_to_tell": 1}, "on_each_pair's_order": {"agree": 6, "disagree": 0}}, "PBE0-D3(BJ) against ωB97M-V": {"on_each_member's_sign": {"agree": 4, "disagree": 0}, "on_each_pair's_order": {"agree": 6, "disagree": 0}, "mean_difference": 0.075, "mean_absolute_difference_as_percent_of_the_mean_size": 8.8, "mean_absolute_difference_in_changes_between_members_as_percent_of_their_mean_size": 5.3}, "r²SCAN-D4 against ωB97M-V": {"on_each_member's_sign": {"agree": 4, "disagree": 0}, "on_each_pair's_order": {"agree": 6, "disagree": 0}, "mean_difference": 0.08, "mean_absolute_difference_as_percent_of_the_mean_size": 13.5, "mean_absolute_difference_in_changes_between_members_as_percent_of_their_mean_size": 13.4}, "B2GP-PLYP-D3(BJ) against ωB97M-V": {"on_each_member's_sign": {"agree": 3, "disagree": 0, "too_close_to_tell": 1}, "on_each_pair's_order": {"agree": 6, "disagree": 0}, "mean_difference": -0.242, "mean_absolute_difference_as_percent_of_the_mean_size": 41.2, "mean_absolute_difference_in_changes_between_members_as_percent_of_their_mean_size": 26.6}, "CCSD(T) against ωB97M-V": {"on_each_member's_sign": {"agree": 2, "disagree": 0, "too_close_to_tell": 1}, "on_each_pair's_order": {"agree": 3, "disagree": 0}, "mean_difference": -0.273, "mean_absolute_difference_as_percent_of_the_mean_size": 39.2, "mean_absolute_difference_in_changes_between_members_as_percent_of_their_mean_size": 12.3}}}]}